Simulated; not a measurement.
{"formula": "SrZnNiF6", "space_group": "P-31c", "property": "effective masses", "method": {"name": "r²SCAN+U without spin–orbit coupling or phonons, as the bare bands' conductivity masses, averaged over each edge's carriers at 300 K", "program": "The DFT code and BoltzTraP2 26.3.1"}, "notes": ["A carrier's mass is the harmonic mean over directions.", "The distance to the next band is the least at one k-point, among the states within 0.1 eV of the edge.", "A density-of-states mass is that of one band with both spins which would hold as many carriers.", "The moments are held in their order, which a real crystal may have lost at 300 K. Another order, even of nearly the same energy, can halve or double a heavy mass.", "Values are capped at 50 mₑ. A heavier mass is only rough, and the interpolation's noise can make it far too light.", "These masses can depend strongly on the U, and with the same U two codes differed by a quarter in one of our tests. Real carriers in such a crystal may hop as small polarons, which are left out.", "The remaining notes are on the crystal's structure and ground state.", "In our tests on five chlorides and bromides, the gap in r²SCAN with a U was up to 1.5 eV too narrow. We have tested no fluoride, whose gap may be several eV too narrow.", "r²SCAN+U can choose the wrong magnetic order, or give one to a crystal that really has none."], "caution": "Some of these results are doubtful; see the notes after them.", "values": {"electron_mass_mₑ": 2.2, "electron_masses_by_direction_mₑ": {"in the ab plane": 2.2, "along c": 2.4}, "electron_density_of_states_mass_mₑ": 0.92, "effective_density_of_conduction_states_at_300_K_per_cm3": 2.2e+19, "conduction_bottom_at": "Γ", "distance_to_the_next_conduction_band_of_its_spin_eV": 0.1, "distance_to_the_conduction_bottom_of_the_other_spin_eV": 0.08, "hole_mass_mₑ": 39, "hole_masses_by_direction_mₑ": {"in the ab plane": 31, "along c": "over 50"}, "hole_density_of_states_mass_mₑ": 28, "effective_density_of_valence_states_at_300_K_per_cm3": 3.7e+21, "valence_top_at": "M", "distance_to_the_next_valence_band_of_its_spin_eV": 0.0, "distance_to_the_valence_top_of_the_other_spin_eV": 0.08}, "structure": {"cell": {"a": 5.279, "c": 10.448}, "sites": [["Sr", "2b", 0, 0, 0], ["Zn", "2c", "1/3", "2/3", 0.25], ["Ni", "2d", "2/3", "1/3", 0.25], ["F", "12i", 0.0031, 0.3658, 0.6434]], "relaxed_in": "r²SCAN+U (U = 2.4 eV on Ni)", "starting_structure": "a calculated one from the Alexandria database"}, "ground_state": {"method": "r²SCAN+U", "program": "dft", "energy_above_hull_meV_per_atom": 13, "magnetic_order": "ferromagnetic", "kind_of_order_is_decided_in_this_method": false}, "notes_on_the_results": {"notes": ["Holes, whose edge lies at M: 31.3 mₑ in the ab plane and 72 along c, with a harmonic mean of 38.6. Their density-of-states mass, that of one band with both spins which would hold as many carriers as all their valleys do, is 27.9 mₑ. At the edge's own wavevector, the next band of its spin lies 0.01 eV lower. Among the states within 0.1 eV of the edge, that vertical distance falls to zero. The other spin's edge lies about 0.08 eV lower.", "The remaining notes are on the crystal's structure and ground state.", "The magnetic order is undecided, since the lowest states are too close to rank with confidence.", "The gap depends on the order: in r²SCAN+U and on the same k-points, another state, with opposed spins and no net moment, has a gap that is 0.05 eV wider."], "on_the_method": {"known_error": "We have no test on magnets or on bands as narrow as its holes', whose masses depend strongly on the functional and the U, and whose real carriers often hop as small polarons."}}, "run_times": {"this_property": ["r²SCAN+U single point with band energies, 6 runs (18 atoms, 196 k-points, spin-polarised): from 10 s (bands at 1 k-point) to 64 s (bands at 320 k-points) on 16 vCPUs (AMD EPYC), summing to 3.4 min.", "BoltzTraP2, band interpolation and Boltzmann transport (18 atoms, 16 bands, 148 irreducible k-points): 13 s on 4 vCPUs (AMD EPYC).", "Together these used 54 vCPU-minutes."]}}